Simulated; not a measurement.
{"formula": "LaAu4", "space_group": "I4/mmm", "property": "optical response and colour of a metal", "method": {"name": "r²SCAN", "program": "dft", "known_error": "In our tests on 21 metals, its reflectance near 633 nm missed the measured one by 4 percentage points in the median, but by 19 to 28 in copper, TiN and AuAl₂, and in an earlier test by 38 in VN."}, "notes": ["The spectrum is that of independent particles, without local fields or spin–orbit coupling. The free electrons' damping isn't calculated, but taken as 0.1 eV. The transitions between bands are smeared by 0.1 eV, and their lifetimes, which would smooth peaks and dips, are left out.", "A reflectance is a flat surface's at normal incidence, and the colour is that of its mirror reflection in daylight. They and ε are means over polarisations. The film is free-standing and has that mean ε, and the sunlight is AM1.5G. The sphere is far smaller than the wavelength, and a value for a range is a mean over photon energy.", "r²SCAN puts the filled d bands of Au too high, so any transitions from them begin too low, in a true metal by some tenths of an eV. r²SCAN misplaces the f levels of La, so the transitions from or to them are unreliable.", "The lowest plasmon is taken as the first energy at which ε₁ rises through zero with an ε₂ under 2, or under 5 if that zero is sharp. The strongest peak of energy loss can lie far higher. Over 8 eV ε₁ often grazes zero, so the plasmon can be many eV wide, and another zero could have counted. Its energy hasn't been tested against measurement."], "values": {"unscreened_plasma_energy_of_free_electrons_eV": 5.28, "least_unscreened_plasma_energy_over_polarisations_eV": 4.7, "polarisation_of_plasmon_and_onset": "across c", "lowest_plasmon_eV": 10.7, "interband_onset_eV": null, "reflectance_percent": {"450 nm": 41, "550 nm": 60, "633 nm": 69, "650 nm": 69}, "permittivity_at_633_nm": {"ε1": -13, "ε2": 16}, "interband_ε2": {"0.5 eV": 50, "0.75 eV": 35, "1 eV": 22, "1.25 eV": 21, "1.5 eV": 24, "2 eV": 14, "3 eV": 6.7, "5 eV": 6.7}, "plasmonic_quality_−ε1/ε2_at_633_nm": 0.82, "colour_CIELAB": {"L*": 82, "a*": 2, "b*": 19, "C*": 20}, "sunlight_absorbed_by_an_opaque_piece_percent": 38, "daylight_through_a_10_nm_film_percent": 38, "width_of_hyperbolic_range_eV": 0.0, "absorption_of_a_small_sphere_in_water_um2_per_um3": {"400 to 700 nm": 26, "700 to 1350 nm": 5.6}, "mean_interband_ε2_from_800_to_2500_nm": 29}, "structure": {"cell": {"a": 6.648, "c": 4.921}, "sites": [["La", "2a", 0, 0, 0], ["Au", "8j", 0.2014, 0.5, 0]], "relaxed_in": "r²SCAN", "starting_structure": "a calculated one from the Open Quantum Materials Database"}, "ground_state": {"method": "r²SCAN", "program": "dft", "energy_above_hull_meV_per_atom": 31, "magnetic_order": "none"}, "notes_on_the_results": {"notes": ["The free electrons' plasma energy is 5.28 eV (5.5 across c and 4.7 along c). The plasmon is given for light polarised across c, where the crystal conducts best. That polarisation's ε₁ first rises through zero at 3.01 eV, but with an ε₂ of 7.2 that is too damped to count as a plasmon. The lowest zero that is sharp, or has little loss, is the plasmon at 10.70 eV.", "Up to 8 eV, the mean ε₂ of the transitions between bands has local peaks of 54 at 0.6 eV and 9.8 at 3.7 eV. For light polarised across c, the ε₂ of the transitions between bands is already over 1 at 0.3 eV, the lowest energy that is looked at, so no onset is given. A clear window, in which it stays under 1 just above the plasmon, is looked for only where the plasmon lies under 5 eV.", "At 633 nm, depending on the polarisation, it reflects 71% across c and 66% along c, a contrast of 4 points by the unrounded values.", "Between 0.5 and 5 eV, a small sphere of it in water absorbs with its most prominent peak at 2.79 eV, where its cross-section for each volume is 37 μm² per μm³ and ε is −2.2 + 7.3i for the polarisation that absorbs most. By 5 eV that cross-section has risen further, to 67. The sphere's plasmon needs ε₁ near −3.5 and a small ε₂.", "From 3.61 eV to 5.19 eV, ε₁ is negative for one polarisation and positive for another, and that is the widest of several such stretches. But to count as hyperbolic it has to be larger in size than ε₂ in both, and no such range is 0.05 eV wide. Within that stretch it comes nearest at 4.04 eV, where ε is −1.9 + 7.5i across c and 3.1 + 10i along c.", "The remaining notes are on the crystal's structure and ground state.", "The crystal's relaxation began in space group I4/m with 5 atoms in the primitive cell, and ended within 0.03 Å of the higher symmetry of space group I4/mmm."]}, "run_times": {"this_property": ["r²SCAN single point with independent-particle optics (5 atoms, 640 k-points, 320-point k-mesh for the optics, 89 bands, k·p interpolation between the k-points): 55 s on 4 vCPUs (AMD EPYC)."]}}